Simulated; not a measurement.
{"formula": "Na2CdGe2Se6", "space_group": "Cc", "property": "relaxed structure and ground state", "method": {"name": "r²SCAN", "program": "dft", "in_general": "The crystal is relaxed with density functional theory in a plane-wave PAW code, using r²SCAN, a meta-GGA functional, with spin. DFT starts from a learned potential's guess (PET-MAD or PET-OMat) where that lies near the starting structure, and from the starting structure too where the guess goes far. A few collinear magnetic orders are tried wherever a moment survives, and the relaxation keeps the starting symmetry unless such an order lowers it. All this is at 0 K, for perfectly ordered crystals, without zero-point energy, spin–orbit coupling, a Hubbard U or long-range dispersion forces."}, "values": {"volume_Å3_per_atom": 27.97, "density_g_per_cm3": 4.2, "formation_energy_eV_per_atom": -0.726, "cohesive_energy_eV_per_atom": 3.1, "band_gap_eV": 1.94, "least_direct_gap_eV": 1.94, "magnetic_order": "none"}, "structure": {"cell": {"a": 7.649, "b": 13.31, "c": 12.227, "beta": 98.66}, "sites": [["Na", "4a", 0, 0.0069, 0], ["Na", "4a", 0.1073, 0.2992, 0.6344], ["Cd", "4a", 0.1667, 0.2505, 0.2895], ["Ge", "4a", 0.0429, 0.3603, 0.0109], ["Ge", "4a", 0.3584, 0.0225, 0.762], ["Se", "4a", 0.0912, 0.0569, 0.2731], ["Se", "4a", 0.1217, 0.4322, 0.8451], ["Se", "4a", 0.3079, 0.3436, 0.1307], ["Se", "4a", 0.3455, 0.1876, 0.8164], ["Se", "4a", 0.3689, 0.2841, 0.4829], ["Se", "4a", 0.3891, 0.0036, 0.071]], "relaxed_in": "r²SCAN", "starting_structure": "a measured one from the Crystallography Open Database", "before_relaxation": {"space_group": "Cc", "cell": {"a": 7.589, "b": 13.182, "c": 12.069, "beta": 98.83}, "sites": [["Na", "4a", 0, 0.0066, 0], ["Na", "4a", 0.1046, 0.2986, 0.6273], ["Cd", "4a", 0.1699, 0.2499, 0.2908], ["Ge", "4a", 0.0473, 0.3611, 0.0121], ["Ge", "4a", 0.3636, 0.0231, 0.764], ["Se", "4a", 0.0953, 0.0565, 0.2735], ["Se", "4a", 0.1267, 0.4323, 0.845], ["Se", "4a", 0.3107, 0.345, 0.1345], ["Se", "4a", 0.35, 0.1882, 0.82], ["Se", "4a", 0.3757, 0.2842, 0.4832], ["Se", "4a", 0.3901, 0.0022, 0.0713]]}}, "measured": ["Measured at an unlisted temperature: a = 7.589 Å, b = 13.182 Å, c = 12.069 Å and β = 98.83° (Li et al., Dalton Transactions, 2017; COD 7041836). The relaxed volume is 3.1% larger. In the measured cell, the relaxed fractional coordinates put every atom within 0.10 Å of its measured place."], "notes_on_the_results": {"notes": ["Relaxed Na₂CdGe₂Se₆: space group Cc, 22 atoms in the primitive cell, 27.97 Å³ per atom, 4.20 g/cm³", "Neighbours: Na1 has 6 Se at 2.95 to 3.37 Å. Na2 has 5 Se at 2.93 to 3.14 Å. Cd has 4 Se (1 at 2.64 and 3 at 2.66 Å) [CdSe₄ tetrahedron, angles 97 to 120°]. Ge1 and Ge2 have 4 Se at 2.30 to 2.43 Å [GeSe₄ tetrahedron, angles 98 to 116°]. Se1 and Se3 have 1 Ge at 2.32 to 2.33 Å, 1 Cd at 2.64 to 2.66 Å and 2 Na at 2.97 to 3.37 Å. Se2 and Se6 have 2 Ge at 2.40 to 2.43 Å (105 to 108° apart) and 2 Na at 2.97 to 3.36 Å. Se4 has 1 Ge at 2.30 Å, 1 Cd at 2.66 Å (Ge–Se–Cd 100°) and 1 Na at 3.04 Å. Se5 has 1 Ge at 2.33 Å, 1 Cd at 2.66 Å and 2 Na at 2.93 and 2.95 Å. The shortest Cd–Ge distance is 3.70 Å, Ge–Ge 3.82 Å and Na–Ge 3.91 Å.", "Formation energy: −0.726 eV per atom, from bcc Na (space group Im-3m), hcp Cd (space group P6_3/mmc), Ge (space group Fd-3m) and trigonal Se (space group P3_121).", "Magnetism: no moments survive from a start with parallel spins.", "Band gap (r²SCAN): 1.94 eV, direct, at Γ."]}, "run_times": {"this_calculation": ["The learned potential PET-MAD, first guess at the structure, which DFT may not use (22 atoms): 14 s on 4 vCPUs (AMD EPYC).", "r²SCAN single point, 2 runs (22 atoms): 32 s (75 k-points) and 51 s (18 k-points, spin-polarised) on 16 vCPUs (Intel Xeon).", "r²SCAN relaxation (22 atoms, 18 k-points, 6 steps): 18 s on 16 vCPUs (AMD EPYC).", "r²SCAN single point with band energies (22 atoms, 18 k-points, bands at 45 k-points): 1.8 min on 16 vCPUs (Intel Xeon).", "r²SCAN single point with band energies (22 atoms, 18 k-points, bands at 5 k-points): 33 s on 4 vCPUs (AMD EPYC).", "Together these used 59 vCPU-minutes."]}}